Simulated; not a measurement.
{"formula": "Rb3TlU2Te6", "space_group": "C2/m", "property": "magnetic ground state among collinear orders", "method": {"name": "r²SCAN+rVV10", "program": "dft", "known_error": "On compounds of Ce, Yb and the actinides in our tests, it told rightly whether a magnet has a net moment or is an antiferromagnet in 29 of 41, and gave moments to 30 of 43 that have no magnetic order. Its competing phases and elements may have used any of our builds. Put on one zero, their energies agreed within 0.13 meV per atom in nine of ten, but about one magnetic run in fifty ended in another state."}, "notes": ["The moments are spins alone, and a site's is that within a sphere whose radius is about 0.4 of its atom's shortest bond.", "A label such as Te2 counts that element's sites, in the structure's order.", "The values with spin–orbit coupling rest on a further run, with no atom moved and the spins started along c. All the others leave it out. A small change in an actinide's spin doesn't show that the coupling matters little.", "A partly filled 5f shell has several states in r²SCAN, and a calculation can end in one that is up to 0.1 eV per atom above the lowest, with another gap and another ranking of the magnetic orders.", "The moments on uranium are the spins alone, without the orbital moment, which opposes the spin and is usually as large or larger. The real moments on uranium, and their order, may be quite different, or they may vanish.", "With moments on an open 5f shell, the gap in r²SCAN+rVV10 was typically one to two thirds of HSE06's in our tests, both without spin–orbit coupling, which may narrow them."], "caution": "Some of these results are doubtful; see the notes after them.", "structure": {"cell": {"a": 21.131, "b": 4.624, "c": 10.03, "beta": 105.69}, "sites": [["Rb", "2a", 0, 0, 0], ["Rb", "4i", 0.3466, 0, 0.6611], ["Tl", "2c", 0, 0, 0.5], ["U", "4i", 0.3313, 0, 0.1662], ["Te", "4i", 0.171, 0, 0.6314], ["Te", "4i", 0.178, 0, 0.057], ["Te", "4i", 0.4747, 0, 0.2456]], "relaxed_in": "r²SCAN+rVV10", "starting_structure": "a calculated one from the Alexandria database"}, "values": {"magnetic_order": "antiferromagnetic", "kind_of_order_is_decided_in_this_method": false, "net_moment_μB_per_formula_unit": 0.0, "site_moments_μB": {"U": [2.15, -2.15], "Te2": [0.04, -0.04], "Te3": [0.07, -0.07]}, "with_spin_orbit": {"sizes_of_spin_moments_μB": {"U": 1.99}}, "without_it_on_the_same_k_points": {"sizes_of_spin_moments_μB": {"U": 2.15}}, "list_of_orders_from_another_structure_or_filling": null}, "ground_state": {"method": "r²SCAN+rVV10", "program": "dft", "energy_above_hull_meV_per_atom": 12}, "notes_on_the_results": {"notes": ["The magnetic order is undecided, since the lowest states are too close to rank with confidence. One of them has a net moment of 4.0 μB per formula unit, and the values are for another. Spins are opposed in all of the U–U pairs at 4.62 Å and in half at 4.70 Å. The spins form (110) layers 1.5 to 3.0 Å apart, two up and two down.", "This is the lowest state found from 11 collinear starts. The comparison of the orders puts this state 0.6 meV per U below parallel spins.", "Parallel spins gain 65 meV per U in a state that another run of the search reached, and that their final run lacks. The comparison of the orders is with that run, which has 62% of this state's k-points. Such a coarse mesh can put its energy several meV per magnetic atom off. So the difference isn't counted as a coupling of the spins, and parallel ones may lie lower still. Much of that gain may come from another filling of the f orbitals.", "In its magnetic order, a distortion strains the crystal by up to 0.4% and shifts atoms by up to 0.01 Å, which is averaged out in the structure that is given.", "The ground state's band edges weren't searched for again with spin–orbit coupling, so its gap with that may be too wide."]}}